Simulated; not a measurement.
{"film": "amorphous Ga–Zn oxide (Ga:Zn = 1:2)", "defect": "one H in an oxygen vacancy", "method": "Plane-wave PAW DFT in VASP 6.6.1, with the potentials In_d, Ga_d_GW, Zn, O and H, at 450 eV, in a periodic amorphous cell of about 72 metal atoms, made self-consistent at the one k-point (¼, ¼, ¼). Each run begins with a rough one in PBEsol, which in a charged cell gives a BRMIX warning, as it starts from neutral atoms. Every run is a single point at a structure that r²SCAN relaxed in our DFT code, in a cell that a learned potential had quenched. A defect's structure is a minimum from a search about one site. It needn't be the lowest there, nor its charge the stable one. The cell has one defect for about 100 O, and a uniform background cancels any charge. Its O are matched to the perfect film's by the least movement, which also names any vacant site, and a distance from the defect is from the nearest of that site and its H. r²SCAN and LAK are meta-GGAs, and HSE06 is a screened hybrid. A quadrupole coupling, as NMR sees it, is C_Q = eQV_zz/h, where V_zz is the largest principal value in size of the electric field gradient at the nucleus, with the atoms at rest and no spin. η is that tensor's asymmetry, from 0 to 1, and near 1 the sign of C_Q means little. Q is 2.85783 for ²H, −25.58 for ¹⁷O, 772 for ¹¹⁵In, 107 for ⁷¹Ga and 122 for ⁶⁷Zn, in mb (Pyykkö, Mol. Phys. 116, 1328, 2018), the last good to 8%. The cores are frozen, so their polarisation is left out. The atoms described are any H, any hydroxyl's O, the nearest metal to any H on metal and, where electrons are trapped, the nearby metal or pair of metals whose spheres gain most s electrons in r²SCAN. Beside an H, those must also match the metals that hold the electrons in our DFT code. If that leaves no O or no metal, the most changed one is added, which is that within 4 Å whose 1s level the defect moves most, up or down. In, Ga and Zn count as bonded to O within 2.65, 2.35 and 2.5 Å, and to H within 2.45, 2.2 and 2.25, and H to O within 1.3.", "film's_making": "The film is modelled by 7 cubic, periodic and stoichiometric cells of 156 atoms, with no surface and no hydrogen of their own. A learned potential cooled each from a melt, at 30 K/ps from 1,900 to 700 K, at no pressure. Most compositions were cooled more slowly, but those like this one then tend to crystallise. 1 more of this film's cells was dropped for beginning to crystallise. r²SCAN relaxed the cells to zero pressure, though a cube keeps a shear stress of about 1 GPa, and aged them: it put a vacancy (neutral, and +2) or a proton at each O, or a hydride beside each metal atom, relaxed, undid that and relaxed again, and kept any form that was over 0.04 eV lower with no O–O or metal–metal bond. A wider search can still find lower ones. A sputtered or ALD film isn't made so, and its structure may differ.", "known_errors": "Against PySCF's r²SCAN with all electrons in 11 small molecules, the gradients at In, Ga and Zn were on average 10 to 12% too small with the usual potentials, and 2 to 4% with semicore ones, which free the next s and p shells. With either they were about 4% too small at O, and 3% too large at H. In four cells of amorphous InGaZnO₄, semicore potentials raised In's by 10%, Ga's by 9% and Zn's by 4%. No value here is corrected for that. In five defects' cells with the usual potentials, a cutoff of 600 eV or four k-points moved an element's in r²SCAN by under 1% on average. No larger cell was tried, and no second code has repeated a film.", "lab_check": "Against seven measured couplings of Zn, Ga and O in crystalline oxides and hydroxides, r²SCAN's median miss was 20%, which misses our bar of 15%, LAK's 20% and HSE06's 18%. r²SCAN's were 20 to 26% too small at three Ga, 43% at the one Zn, and up to 17% too large at three O. With semicore potentials, which we tried afterwards, its median miss was 18%. We found none at In or H, or in a film.", "series": "Quadrupole couplings: single H atoms in oxygen vacancies in amorphous Ga–Zn oxide (Ga:Zn = 1:2)", "cell": {"name": "cell 1, site 123, from a later search", "atoms_with_no_defect": "Ga24 Zn48 O84", "side_Å": 12.56, "film's_density_g/cm³": 5.14}, "charge": "−1", "hydrogen_is": "H on metal", "metals_about_the_vacant_site_in_the_perfect_film": "GaZn3", "atoms_within_4_Å_of_the_defect_or_described_below,_by_their_numbers_in_this_cell,_xyz_in_Å": "the vacant site: 0.71 -1.62 0.33; H 155: 0.00 0.00 0.00; Zn 33: -0.25 -1.70 -0.57; Ga 15: 1.13 -3.07 1.10; Zn 59: -0.04 -0.44 1.69; Zn 66: 2.53 -0.64 0.75; Zn 65: -0.75 2.04 1.11; O 116: 2.96 -2.33 1.51; O 94: 0.63 -1.69 -2.31; O 93: -0.74 -2.00 2.54; O 128: -1.76 0.58 1.93; O 133: -2.27 -1.67 -0.18; O 86: 1.67 0.47 2.26; Zn 42: 1.77 -0.21 -2.37; O 115: 2.86 0.33 -0.79; O 80: 0.71 2.96 0.32; O 84: 1.83 -4.53 0.03; Zn 46: 2.25 2.17 -0.46; O 152: 1.23 1.65 -2.59; Zn 67: -3.23 0.00 0.77; Zn 30: -2.32 -2.75 1.50; O 150: -2.36 2.51 0.08; O 131: 1.14 -4.17 2.73; Zn 51: -2.81 1.89 -1.61; O 88: -2.00 1.15 -3.12; Ga 9: -0.40 1.95 -3.34; O 77: -0.85 -4.75 -1.39; Ga 23: 0.94 -5.16 -1.41", "about_this_form": ["In r²SCAN this form's highest filled level lies over the conduction edge or within 0.3 eV of it, so in a larger cell the band may take its electrons.", "Its H is bonded as at charge +1, and metals nearby trap the two further electrons. Except in Ga-rich films with no In, such forms nearly always lie over their site's form at +1 in HSE06, even with the Fermi level at the conduction edge."], "nuclei": [{"nucleus": "²H of atom 155", "is": "an H on metal", "neighbours_(and_how_many_O_each_metal_has)": "Zn at 1.74 Å (3 O), Zn at 1.81 Å (2 O); nearest O at 2.68 and 2.83 Å", "C_Q_MHz": {"r²SCAN": -0.028, "LAK": -0.029, "HSE06": -0.03}, "η": {"r²SCAN": 0.6, "LAK": 0.61, "HSE06": 0.57}}, {"nucleus": "¹⁷O of atom 93", "is": "the most changed O within 4 Å", "neighbours_(and_how_many_O_each_metal_has)": "Ga at 1.83 Å (4 O), Zn at 1.92 Å (3 O), Zn at 2.03 Å (4 O)", "from_the_defect_Å": 2.67, "in_the_perfect_film": "Ga at 1.86 Å (4 O), Zn at 1.95 Å (4 O), Ga at 2.12 Å (5 O), Zn at 2.15 Å (4 O)", "moved_from_there_Å": 0.29, "in_the_perfect_film_in_r²SCAN": {"C_Q_MHz": -2.05, "η": 0.9}, "C_Q_MHz": {"r²SCAN": 4.25, "LAK": 4.09, "HSE06": 4.33}, "η": {"r²SCAN": 0.27, "LAK": 0.23, "HSE06": 0.31}}, {"nucleus": "⁶⁷Zn of atom 59", "is": "the nearest metal to an H on metal", "neighbours": "O at 1.92, 2.01 and 2.02 Å; H at 1.74 Å; nearest metal Zn at 2.60 Å", "from_the_defect_Å": 1.74, "in_the_perfect_film": "O at 1.93, 1.93, 1.95 and 2.01 Å; nearest metal Zn at 2.75 Å", "moved_from_there_Å": 0.17, "in_the_perfect_film_in_r²SCAN": {"C_Q_MHz": 24.8, "η": 0.28}, "C_Q_MHz": {"r²SCAN": -17.8, "LAK": -17.9, "HSE06": -18.3}, "η": {"r²SCAN": 0.89, "LAK": 0.89, "HSE06": 0.85}}, {"nucleus": "⁷¹Ga of atom 15", "is": "a metal with a share of the trapped electrons", "neighbours": "O at 1.93, 1.96 and 2.01 Å; nearest metal Zn at 2.57 Å", "from_the_defect_Å": 1.7, "in_the_perfect_film": "O at 1.89, 1.90, 1.91, 1.96 and 2.12 Å; nearest metal Zn at 2.83 Å", "moved_from_there_Å": 0.4, "s_electrons_gained_in_r²SCAN": 0.19, "in_the_perfect_film_in_r²SCAN": {"C_Q_MHz": -23.6, "η": 0.62}, "C_Q_MHz": {"r²SCAN": -28.0, "LAK": -29.4, "HSE06": -29.6}, "η": {"r²SCAN": 0.42, "LAK": 0.39, "HSE06": 0.4}}], "other_atoms_within_4_Å": {"columns": "the atom (and its neighbours), its distance from the defect in Å, C_Q in MHz in the perfect film in r²SCAN, the same here in r²SCAN, LAK and HSE06, and η here in r²SCAN", "rows": ["Zn 33 (2 O and 1 H, was 4 O) 1.32 36.8 13.2 13.8 14.1 0.86", "Zn 66 (3 O, was 4 O) 2.11 -35.0 42.7 43.2 43.4 0.79", "Zn 65 (4 O) 2.44 26.6 -28.8 -29.2 -30.3 0.95", "O 116 (GaZn3) 2.64 1.74 2.57 2.29 2.67 0.65", "O 94 (Zn3) 2.64 5.02 5.04 4.60 5.26 0.47", "O 128 (Zn4) 2.68 3.07 3.26 3.16 3.37 0.69", "O 133 (Zn4) 2.83 3.28 3.23 3.02 3.29 0.13", "O 86 (Zn4) 2.85 5.02 5.79 5.36 5.98 0.11", "Zn 42 (4 O) 2.96 -24.7 -25.5 -25.7 -27.0 0.51", "O 115 (Zn4) 2.98 2.12 2.24 2.18 2.26 0.89", "O 80 (Zn3) 3.06 3.92 3.37 3.15 3.50 0.43", "O 84 (Ga2Zn) 3.12 4.68 -3.75 -3.50 -3.95 0.88", "Zn 46 (5 O) 3.16 -22.3 -22.4 -22.8 -23.3 0.58", "O 152 (GaZn3) 3.31 3.45 3.53 3.32 3.63 0.42", "Zn 67 (4 O) 3.32 31.2 31.7 32.6 32.0 0.30", "Zn 30 (4 O) 3.43 23.4 18.8 19.1 19.1 0.51", "O 150 (GaZn2) 3.44 3.77 4.21 3.97 4.35 0.58", "O 131 (Ga2Zn2) 3.53 4.31 4.23 4.04 4.37 0.09", "Zn 51 (4 O, was 5 O) 3.76 -32.5 -33.1 -33.3 -34.5 0.50", "O 88 (GaZn2) 3.88 4.42 4.89 4.54 5.06 0.53", "Ga 9 (4 O) 3.89 -25.3 -24.9 -24.8 -25.9 0.99", "O 77 (Ga2Zn, was Ga2Zn2) 3.90 -2.22 4.71 4.42 4.88 0.33", "Ga 23 (4 O) 3.95 20.9 15.9 15.8 16.5 0.71"]}, "run_times": ["r²SCAN ground state, with core levels and field gradients, in VASP, 2 runs (156 atoms): 323 to 458 s each on 16 vCPUs (AMD EPYC, Intel Xeon).", "LAK ground state, with core levels and field gradients, in VASP (156 atoms): 543 s on 16 vCPUs (Intel Xeon).", "HSE06 ground state, with core levels and field gradients, in VASP (156 atoms): 2,721 s on 16 vCPUs (AMD EPYC)."]}